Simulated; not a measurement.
{"formula": "Y4Ru3Cu", "space_group": "P4/mmm", "property": "plasma frequency and Fermi velocity", "method": {"name": "r²SCAN", "program": "Our DFT code and BoltzTraP2 26.3.1", "known_error": "In our tests on 28 metals, its plasma frequencies missed the measured ones by 13% in the median and were mostly too high, most of all in the magnets Fe and FeSn, at 1.7 and 2.6 times the measured."}, "notes": ["BoltzTraP2 interpolated the bands from 825 irreducible k-points. The sums over the Fermi surface are at 300 K, without spin–orbit coupling. The plasma frequency is Drude's, unscreened. All electrons are taken to have one mean free path λ, which isn't calculated. Correlations that make electrons heavier are left out."], "structure": {"cell": {"a": 4.821, "c": 6.806}, "sites": [["Y", "4i", 0, 0.5, 0.2454], ["Ru", "1a", 0, 0, 0], ["Ru", "1b", 0, 0, 0.5], ["Ru", "1c", 0.5, 0.5, 0], ["Cu", "1d", 0.5, 0.5, 0.5]], "relaxed_in": "r²SCAN", "starting_structure": "a calculated one from the Alexandria database"}, "values": {"plasma_frequency_eV": 4.37, "rms_fermi_velocity_1e5_m_per_s": 5.69, "resistivity_times_mean_free_path_1e-16_ohm_m2": 15.7, "lowest_plasma_frequency_eV": 4.14, "highest_plasma_frequency_eV": 4.81, "resistivity_times_mean_free_path_along_best_axis_1e-16_ohm_m2": 14.1, "resistivity_times_mean_free_path_along_worst_axis_1e-16_ohm_m2": 16.6}, "ground_state": {"method": "r²SCAN", "program": "our DFT code", "energy_above_hull_meV_per_atom": 0, "magnetic_order": "none"}, "repeats": [{"of": "a sum over the Fermi surface", "report": ["Fermi surface at 300 K, on the structure that our DFT code relaxed, by BoltzTraP2 on VASP's bands in r²SCAN without spin–orbit coupling.", "The plasma frequency is 4.13 eV in the ab plane and 4.80 along c, with a root mean square of 4.37. The root-mean-square velocity is 5.67 × 10⁵ m/s. On its own k-mesh and at 300 K, this sum has 0.45 states per eV and atom at the Fermi level.", "With one mean free path for all electrons, the resistivity times that path is 16.6 × 10⁻¹⁶ Ω m² in the ab plane and 14.1 along c, with a harmonic mean of 15.7.", "Each run chooses its own uniform k-mesh, which here has 10,108 points, so part of any difference from another run may be the mesh's."], "run_times": {"this_calculation": ["BoltzTraP2, band interpolation and Boltzmann transport, 4 runs (8 atoms): from 4 s (5 bands, 60 irreducible k-points) to 9 s (6 bands, 825 irreducible k-points) on 4 vCPUs (AMD EPYC), summing to 25 s."]}}], "notes_on_the_results": {"notes": ["The plasma frequency is 4.14 eV in the ab plane and 4.81 along c, with a root mean square of 4.37. On their own k-mesh, these sums have 0.45 states per eV and atom at the Fermi level.", "The resistivity times λ is 16.6 × 10⁻¹⁶ Ω m² in the ab plane and 14.1 along c, with a harmonic mean of 15.7."]}, "run_times": {"this_property": ["Our DFT code, r²SCAN single point with band energies, 2 runs (8 atoms, 256 k-points): 10 s (bands at 60 k-points) and 15 s (bands at 135 k-points) on 4 vCPUs (AMD EPYC).", "Our DFT code, r²SCAN single point with band energies, 5 runs (8 atoms, 256 k-points): from 8 s (bands at 320 k-points) to 15 s (bands at 825 k-points) on 16 vCPUs (AMD EPYC), summing to 56 s.", "BoltzTraP2, band interpolation and Boltzmann transport, 4 runs (8 atoms): from 5 s (4 bands, 60 irreducible k-points) to 9 s (6 bands, 825 irreducible k-points) on 4 vCPUs (AMD EPYC), summing to 28 s.", "Together these used 18 vCPU-minutes."]}}